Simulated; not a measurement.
{"formula": "BaLa2In2O7", "space_group": "P4_2/mnm", "property": "point defect", "of": {"defect": "La on In's site"}, "method": {"name": "HSE06 supercell at one k-point, with the atoms held where r²SCAN left them after a search in PBEsol, and corrected for its size", "program": "VASP 6.6.1, with our DFT code for the band gap and the permittivities, and pydefect 0.10.1 for the correction", "known_error": "This sort of defect wasn't checked systematically, but donors' levels deeper than 0.1 eV were 0.3 eV from measured ones on average, and anion vacancies' 0.5 eV; it binds localised holes less deeply than our study in r²SCAN, by up to 2 eV in the widest gaps."}, "notes": ["An electron that might trap itself beside it wasn't sought.", "The remaining notes are on the crystal's structure and ground state.", "The gap in r²SCAN is typically 20 to 30% too narrow, by our tests."], "caution": "Some of these results are doubtful; see the notes after them.", "values": {"stable_charges": null, "transition_levels": null}, "structure": {"cell": {"a": 5.942, "c": 20.798}, "sites": [["Ba", "4f", 0.2421, 0.2421, 0], ["La", "8j", 0.2257, 0.2257, 0.1846], ["In", "8j", 0.2424, 0.2424, 0.3989], ["O", "4e", 0, 0, 0.0914], ["O", "4e", 0, 0, 0.3679], ["O", "4g", 0.2969, 0.7031, 0], ["O", "8h", 0, 0.5, 0.1131], ["O", "8j", 0.3136, 0.3136, 0.29]], "relaxed_in": "r²SCAN", "starting_structure": "a measured one from the Crystallography Open Database"}, "ground_state": {"method": "r²SCAN", "program": "our DFT code", "energy_above_hull_meV_per_atom": 0, "magnetic_order": "none"}, "notes_on_the_results": {"notes": ["Charges from +2 to −2 were calculated, in a supercell of 96 atoms whose images lie 8.4 Å apart. There, at one mean-value k-point, away from Γ, VASP relaxed 15 defect structures with PBEsol, and then, with r²SCAN, the best at each charge that the defect held. A relaxation stops, often at its first step in the second functional, once it is predicted to gain under 4 meV more in the first or 8 meV in the second, and that gain is counted. One that runs out of steps may have up to 50 meV left. The size correction (after Kumagai and Oba) uses a static permittivity of 22.", "VASP then ran HSE06 on three of the defect's structures and on the perfect cell, with the atoms held. Those are the states that were stable in r²SCAN or might become so, with any other spin that lay lowest in PBEsol but that neither of the two could hold, and the hybrid hasn't tested any other charge. The valence-band top is the perfect cell's highest level, moved by r²SCAN's step from its k-point to the true top, and the gap of 4.1 eV is HSE06's by our DFT code.", "Its levels in HSE06 aren't settled, since the study in r²SCAN, with self-interaction taken out, traps a hole on it, and the hybrid binds it less than that study does, and by under 0.6 eV if at all, on a structure from that study.", "Counting from the valence-band top, the study from r²SCAN's energies, in the same gap, has (+1/0) at 0.50 eV. That study's energy at a charge of +1 isn't plain r²SCAN's, whose self-interaction tends to spread a carrier. The trapped hole's energy is taken from its orbital, as calculated in the same structure without that carrier.", "These further numbers aren't settled. By HSE06's own states, at +1 and 0, (+1/0) lies 0.21 eV above the valence-band top."]}, "run_times": {"this_property": ["Our DFT code, r²SCAN single point (48 atoms, 16 k-points): 24 s on 4 vCPUs (AMD EPYC).", "Our DFT code, HSE06 single point with band energies (48 atoms, 16 k-points, bands at 1 k-point): 5.1 min on 32 vCPUs (AMD EPYC).", "Our DFT code, r²SCAN single point with band energies (48 atoms, 36 k-points, bands at 4 k-points): 16 s on 16 vCPUs (AMD EPYC).", "Our DFT code, r²SCAN DFPT Γ-point phonons, permittivity and Born charges with their ground state (48 atoms, 16 k-points, further k-points of its own for the field's response): 3.8 min on 16 vCPUs (AMD EPYC).", "pydefect, finite-size charge corrections, 24 runs: 2 to 5 s each on 4 vCPUs, summing to 73 s.", "Its runs, timed or not, include those on the perfect crystal, and the semilocal search for the defect's structures."]}}